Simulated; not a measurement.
{"formula": "NaBeVSe3", "space_group": "Cmcm", "property": "magnetic ground state among collinear orders", "method": {"name": "r²SCAN", "program": "dft", "known_error": "On metals of V to Ni other than oxides and halides in our tests, it told rightly whether a magnet has a net moment or is an antiferromagnet in 82 of 96, made strong magnets' net moments 14% too large on average, and gave moments to 13 of 22 that have no magnetic order. Its competing phases and elements may have used any of our builds. Put on one zero, their energies agreed within 0.13 meV per atom in nine of ten, but about one magnetic run in fifty ended in another state."}, "notes": ["The moments are spins alone, and a site's is that within a sphere whose radius is about 0.4 of its atom's shortest bond.", "A label such as Se2 counts that element's sites, in the structure's order.", "The polarisation is averaged over about 0.1 eV.", "r²SCAN can give a metal moments that are too large, or that the real one lacks, and can choose the wrong order."], "caution": "Some of these results are doubtful; see the notes after them.", "structure": {"cell": {"a": 3.655, "b": 13.298, "c": 10.04}, "sites": [["Na", "4c", 0, 0.2523, 0.25], ["Be", "4c", 0, 0.5339, 0.25], ["V", "4a", 0, 0, 0], ["Se", "4c", 0, 0.9322, 0.25], ["Se", "8f", 0, 0.3737, 0.5649]], "relaxed_in": "r²SCAN", "starting_structure": "a calculated one from the Open Quantum Materials Database"}, "values": {"magnetic_order": "ferromagnetic", "kind_of_order_is_decided_in_this_method": false, "net_moment_μB_per_formula_unit": 2.0, "magnetisation_T": 0.19, "site_moments_μB": {"V": 1.85, "Se2": -0.03}, "spin_polarisation_at_fermi_level_percent": 100, "whole_band_gap_of_the_insulating_spin_eV": 1.34, "list_of_orders": [{"order": "parallel spins", "energy_meV_per_magnetic_atom": 0}, {"order": "spins opposed in none of the V–V pairs at 3.66 Å, half at 5.02 Å and none at 6.90 Å", "energy_meV_per_magnetic_atom": 1.4}, {"order": "spins opposed in none of the V–V pairs at 3.66 Å, all at 5.02 Å and none at 6.90 Å", "energy_meV_per_magnetic_atom": 1.6}, {"order": "spins opposed in none of the V–V pairs at 3.66 Å, all at 5.02 Å and all at 6.90 Å", "energy_meV_per_magnetic_atom": 3.4}]}, "ground_state": {"method": "r²SCAN", "program": "dft", "energy_above_hull_meV_per_atom": 53}, "notes_on_the_results": {"notes": ["By their coarse meshes of k-points, the list's energies can be several meV off.", "The magnetic order is undecided, since the lowest states are too close to rank with confidence. One of them has opposed spins and no net moment, and the values are for another. The pairs that Se bridges at over 140° are V–Se–V at 5.02 Å (140°).", "This is the lowest state found from 11 collinear starts. The list's distances and energies, per V, are from rougher runs with fewer k-points, on the structure relaxed from parallel spins. With the full k-points, and relaxed only where that promised a gain, the best other state of short period (spins opposed in none of the pairs at 3.66 Å, all at 5.02 Å and none at 6.90 Å) lies 1.6 meV per V higher. An order that turns over less often, as with two layers up and two down, or unevenly, as with one spin in four, lies closer to parallel spins, at +1.4 meV per V with the full k-points, but isn't counted as the best other state. The list leaves out further states, from +3.9 up.", "It is a half-metal, with its gap in the minority spin.", "The ground state's bands, in r²SCAN, touch or overlap only slightly, and that functional can close a real gap."]}}